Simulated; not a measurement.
{"formula": "AgHfF5", "space_group": "Immm", "property": "Seebeck coefficient against doping and temperature", "of": {"carriers": "electrons"}, "method": {"name": "Boltzmann equation at a constant relaxation time, on r²SCAN's bands with spin–orbit coupling", "program": "The DFT code and BoltzTraP2 26.3.1", "known_error": "In our only tests with gaps over 1 eV in r²SCAN, on three oxides and TiCoSb, whose gaps reach 2.2 eV, it fell short of all 14 measured coefficients, typically by a third."}, "notes": ["BoltzTraP2 interpolated the bands from 191 k-points that symmetry leaves distinct, and misses further points near the edges by about 1 meV.", "Each mass is that of one parabolic band with as many electrons and the same conductivity or Seebeck coefficient.", "The values without an axis are for grains of all orientations side by side.", "While one sign of carrier conducts, the coefficient depends on how the relaxation time changes with energy, and not on its length. The second set of values has scattering in proportion to the density of states, which in doped crystals missed measurements by more, nearly always falling short, and sometimes had the wrong sign.", "The highest power factor is sought among the dopings of 10¹⁷ to 10²¹ per cm³ that give the coefficient the carriers' own sign, and leave the Fermi level within 0.5 eV of the gap.", "Doping only moves the Fermi level in the static crystal's bands, which is crude at 10²¹ per cm³. Phonon drag and polarons are left out, and whether the crystal can be so doped or so heated isn't calculated.", "The remaining notes are on the crystal's structure and ground state.", "r²SCAN puts Cu's and Ag's filled d levels too high, so such a compound's gap is typically 1 to 2 eV too narrow, and can close."], "caution": "Some of these results are doubtful; see the notes after them.", "values": {"net_doping_per_cm3": [1e+18, 1e+19, 1e+20, 1e+21], "seebeck_coefficient_microvolt_per_K": {"300 K": [-437, -244, -86, null], "600 K": [-527, -331, -150, null], "900 K": [-580, -383, -195, -59]}, "seebeck_coefficient_with_scattering_by_density_of_states_microvolt_per_K": {"300 K": [-388, -199, -59, null], "600 K": [-479, -284, -110, null], "900 K": [-530, -334, -150, -24]}, "seebeck_coefficient_by_axis_microvolt_per_K": {"a": {"300 K": [-438, -245, -87, null], "600 K": [-529, -332, -151, null], "900 K": [-583, -386, -197, -66]}, "b": {"300 K": [-437, -244, -86, null], "600 K": [-527, -331, -150, null], "900 K": [-581, -384, -195, -57]}, "c": {"300 K": [-436, -243, -85, null], "600 K": [-526, -329, -148, null], "900 K": [-578, -380, -192, -52]}}, "conductivity_over_relaxation_time_1e18_per_ohm_m_s": {"300 K": [0.043, 0.43, 4.2, null], "600 K": [0.042, 0.42, 4.1, null], "900 K": [0.041, 0.41, 4.0, 34]}, "conductivity_over_relaxation_time_by_axis_1e18_per_ohm_m_s": {"a": {"300 K": [0.042, 0.42, 4.1, null], "600 K": [0.041, 0.41, 4.1, null], "900 K": [0.041, 0.41, 4.0, 36]}, "b": {"300 K": [0.041, 0.41, 4.0, null], "600 K": [0.04, 0.4, 3.9, null], "900 K": [0.039, 0.39, 3.8, 33]}, "c": {"300 K": [0.046, 0.46, 4.4, null], "600 K": [0.044, 0.44, 4.3, null], "900 K": [0.043, 0.43, 4.2, 33]}}, "fermi_level_above_the_conduction_band_bottom_eV": {"300 K": [-0.07, 0.0, 0.12, null], "600 K": [-0.19, -0.06, 0.1, null], "900 K": [-0.33, -0.15, 0.06, 0.5]}, "conductivity_mass_in_electron_masses": {"300 K": [0.66, 0.66, 0.67, null], "600 K": [0.67, 0.67, 0.69, null], "900 K": [0.69, 0.69, 0.7, 0.82]}, "seebeck_mass_in_electron_masses": {"300 K": [0.65, 0.65, 0.65, null], "600 K": [0.65, 0.65, 0.65, null], "900 K": [0.65, 0.65, 0.66, 0.66]}, "highest_power_factor_over_relaxation_time_1e10_W_per_m_K2_s": {"300 K": 3.3, "600 K": 9.2, "900 K": 16}, "doping_at_that_power_factor_per_cm3": {"300 K": 5e+19, "600 K": 1e+20, "900 K": 2e+20}, "seebeck_coefficient_at_that_power_factor_microvolt_per_K": {"300 K": -130, "600 K": -134, "900 K": -137}, "gap_of_these_bands_eV": 3.25}, "structure": {"cell": {"a": 4.124, "b": 6.981, "c": 8.601}, "sites": [["Ag", "2a", 0, 0, 0], ["Hf", "2c", 0.5, 0.5, 0], ["F", "2d", 0.5, 0, 0.5], ["F", "4h", 0, 0.284, 0.5], ["F", "4i", 0, 0, 0.2711]], "relaxed_in": "r²SCAN", "starting_structure": "a calculated one from the Alexandria database"}, "ground_state": {"method": "r²SCAN", "program": "dft", "energy_above_hull_meV_per_atom": 86, "magnetic_order": "none"}, "notes_on_the_results": {"notes": ["The bands have a gap of 3.25 eV, against a gap of 3.31 eV without spin–orbit coupling.", "Within 0.3 eV of their bottom, the conduction bands have minima at Γ (one valley).", "A null Seebeck coefficient at one doping is where the Fermi level would lie over 0.5 eV beyond the gap, which wasn't calculated."]}, "run_times": {"this_property": ["r²SCAN+SOC single point with band energies, 2 runs (7 atoms, 80 k-points): 9 s (bands at 71 k-points) and 20 s (bands at 156 k-points) on 16 vCPUs (AMD EPYC).", "r²SCAN+SOC single point with band energies (7 atoms, 80 k-points, bands at 4 k-points): 12 s on 4 vCPUs (AMD EPYC).", "BoltzTraP2, band interpolation and Boltzmann transport (7 atoms, 6 bands, 191 irreducible k-points): 6 s on 4 vCPUs (Intel Xeon).", "BoltzTraP2, band interpolation and search for valleys (7 atoms, 6 bands, 191 irreducible k-points): 3 s on 4 vCPUs (Intel Xeon).", "Together these used 9.1 vCPU-minutes."]}}